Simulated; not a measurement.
{"formula": "Ag2P2O7", "space_group": "C2/c", "property": "band gap and magnetic moments under pressure", "method": {"name": "r²SCAN, from cells of slightly less and more volume with the shape and atoms relaxed, at 0 K", "program": "dft", "known_error": "In our tests of r²SCAN on nine mostly stiff crystals without moments, the gap's dE/d ln V was on average 1.0 eV from the measured one and its dE/dP 7 meV per GPa, though a soft crystal's error per GPa can be many times that, and those tests say nothing of a magnet's slopes."}, "notes": ["The remaining notes are on the crystal's structure and ground state.", "r²SCAN can choose the wrong magnetic order, or give one to a crystal that really has none."], "caution": "Some of these results are doubtful; see the notes after them.", "structure": {"cell": {"a": 13.695, "b": 5.066, "c": 8.607, "beta": 97.22}, "sites": [["Ag", "4a", 0, 0, 0], ["Ag", "4c", 0.25, 0.25, 0], ["P", "8f", 0.1069, 0.3888, 0.2622], ["O", "4e", 0, 0.5317, 0.25], ["O", "8f", 0.1101, 0.2701, 0.0963], ["O", "8f", 0.1117, 0.1819, 0.3896], ["O", "8f", 0.1829, 0.3958, 0.7847]], "relaxed_in": "r²SCAN", "starting_structure": "a guess, made by putting other elements into another crystal's structure, and relaxing or resizing it with learned potentials"}, "values": {"gap_slope_with_pressure_meV_per_GPa": 0.0, "gap_slope_with_log_volume_eV": 0.0, "least_direct_gap_slope_with_log_volume_eV": null, "log_moment_slope_with_log_volume": -0.18, "hydrostatic_bulk_modulus_GPa": 34.0}, "ground_state": {"method": "r²SCAN", "program": "dft", "energy_above_hull_meV_per_atom": 0, "band_gap_eV": 0.59, "magnetic_order": "ferrimagnetic"}, "notes_on_the_results": {"notes": ["With 2% less and more volume (steps of 0.02 in ln V), and the shape and atoms relaxed, in the same magnetic order, the pressure changes by +0.72 and −0.64 GPa, which is a bulk modulus of 34.0 GPa. Each 1% of volume changes a by 0.02%, b by 0.86% and c by 0.16%, and the angles too.", "The r²SCAN gap changes by 0 meV when squeezed and by 0 meV when stretched, so dE/d ln V is 0.00 eV and dE/dP is 0.0 meV per GPa.", "The least direct gap changes by −5 meV when squeezed and by −14 meV when stretched. Those make no single slope. The squeezed side alone gives a dE/d ln V of 0.27 eV and the stretched side −0.71, and neither counts as a result.", "The integral of the spin density's size, which is 0.15 μB per atom, changes by +0.35% when squeezed and by −0.36% when stretched, so d ln m/d ln V is −0.18.", "A slope of under 1 eV in the volume is within the method's error, so even its sign is unsure.", "The remaining notes are on the crystal's structure and ground state.", "Its opposed Ag moments are equal, as in an antiferromagnet, and it counts as ferrimagnetic only because no symmetry relates their sites.", "Without a U, the gap in r²SCAN of a compound with moments on an open d shell can be several times too narrow."]}, "run_times": {"this_property": ["r²SCAN relaxation in a fixed cell, 7 runs (22 atoms, 162 k-points, spin-polarised): from 37 s (2 steps) to 75 s (6 steps) on 16 vCPUs (AMD EPYC), summing to 6.8 min.", "r²SCAN single point with band energies, 3 runs (22 atoms, 162 k-points, bands at 53 k-points, spin-polarised): 26 to 65 s each on 16 vCPUs, summing to 2.0 min.", "Together these used 2.3 vCPU-hours."]}}